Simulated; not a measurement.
{"formula": "RuSi", "space_group": "P2_13", "property": "a dopant's or impurity's charge states, levels and formation energy", "of": {"defect": "interstitial Ar"}, "series": ["Guests between the atoms in RuSi (P2_13)", "Ar between the atoms in different crystals"], "results": {"r²SCAN": {"method": {"name": "r²SCAN supercell at one k-point, searched from several starting structures in PBEsol, corrected for its size, and set against HSE06's band edges, with the energies of the states that are stable or nearly so from a larger supercell of 160 atoms at four k-points", "program": "VASP 6.6.1 for the supercells and the alignment of the band edges, and our DFT code for the host's permittivities, gap in HSE06 and competing phases, with our own scripts for the search, the relaxations and the size correction", "known_error": "As it's run here, against 10 measured levels of interstitials (all in Si or Ge), this method was 0.08 eV off on average, or 7% of the gap (18% at worst), where guessing mid-gap is 27% off. Any that it didn't find in the gap (2) count as at its edge. That passed our mark. For impurities of all sorts it missed our pass mark in Ge, since it lacked over a fifth of the levels and it often mistook the change from one guest to another: 29 levels were 24% of the gap off on average, and mostly too high. The tests of the method as it's run here weren't blind: the calculation, and our rules for which values count, were refined after results on those cases had been seen, though nothing was fitted to them. Formation energies were checked only for 8 interstitial 3d metals in Si, and were 0.43 eV (16%) from measured ones on average, and mostly too low.", "formation_energies": "They are VASP's, all lowered by 0.26 eV, which is our DFT code's difference from it on single points at a charge of +2, each with its own elements. That is because VASP's PAW files here are lighter."}, "values": {"host_band_gap_in_HSE06_eV": 0.74, "stable_charges": [2, 1, 0], "further_charges_may_be_stable": true, "transition_levels": [{"charges": "+2/+1", "above_valence_band_eV": 0.42, "below_conduction_band_eV": 0.32}, {"charges": "+1/0", "above_valence_band_eV": 0.59, "below_conduction_band_eV": 0.15, "kind": "probably a shallow donor"}], "formation_energy_with_fermi_level_at_valence_band_top_eV": {"+2": 11.86, "+1": 12.28, "0": 12.87}, "formation_energy_with_fermi_level_in_mid_gap_eV": 12.6, "growth_for_these_energies": {"favours_the_defect": "most", "chemical_potentials_from_elements_at_0_K_eV": {"Ar": 0.0}, "in_equilibrium_with": ["elemental Ar"]}, "unpaired_electrons": {"+2": 0, "+1": 1, "0": null}, "capture_of_a_carrier": {"check_of_the_relaxation_energy": {"method": "r²SCAN in VASP, on its own structures, corrected for each cell's size", "in_the_first_supercell_at_one_k_point_eV": 0.07, "in_160_atoms_with_four_k_points_eV": 0.07, "doubt": "With the atoms held in the first supercell, that method's carrier may be mixed with its band, so that value isn't settled."}, "charge_before": 1, "captures": "hole", "zero_phonon_line_eV": 0.42, "relaxation_energy_eV": null, "mean_phonon_energy_meV": null, "huang_rhys_factor": null, "classical_barrier_to_nonradiative_capture_eV": null, "emission_peak_if_radiative_eV": null, "emission_width_at_300_K_eV": null}}, "bader_charges": {"method": "Bader's partition of r²SCAN's density in our DFT code, on VASP's structures and spins, in units of e. They are usually much smaller than formal charges.", "by_the_cell's_charge": {"+2": {"guest": -0.27, "nearest_neighbours": [{"element": "Ru", "count": 2, "mean_charge": -0.72, "in_the_perfect_crystal": -0.77}, {"element": "Si", "count": 2, "mean_charge": 0.68, "in_the_perfect_crystal": 0.77}]}, "+1": {"guest": -0.27, "nearest_neighbours": [{"element": "Ru", "count": 2, "mean_charge": -0.75, "in_the_perfect_crystal": -0.77}, {"element": "Si", "count": 2, "mean_charge": 0.66, "in_the_perfect_crystal": 0.77}]}, "0": {"guest": -0.28, "nearest_neighbours": [{"element": "Ru", "count": 2, "mean_charge": -0.76, "in_the_perfect_crystal": -0.77}, {"element": "Si", "count": 2, "mean_charge": 0.67, "in_the_perfect_crystal": 0.77}]}}}, "second_code": {"method": "Our DFT code repeated the stable states in r²SCAN as single points on VASP's structures and spins, with its own PAW files and its own energies of the elements. It then searched each for a lower electronic state, with the spin free and the atoms held. The structures, the band edges, any change in a larger supercell and any hydrogen-like estimate are taken from the first calculation, so those aren't checked.", "levels_above_valence_band": {"(+2/+1)": {"VASP_eV": 0.42, "dft_eV": 0.42, "difference_as_percent_of_the_gap": -0.4}, "(+1/0)": {"VASP_eV": 0.59, "dft_eV": 0.57, "difference_as_percent_of_the_gap": -2.0}}, "formation_energy_from_the_elements_in_mid_gap": {"VASP_eV": 12.86, "dft_eV": 12.6, "difference_as_percent": -2.0}, "search_by_charge": {"+2": "It found no state more than 0.05 eV lower.", "+1": "It found no state more than 0.05 eV lower.", "0": "It found no state more than 0.05 eV lower."}}}, "HSE06": {"method": {"name": "HSE06 supercell at one k-point, with the atoms relaxed from where r²SCAN left them after a search in PBEsol, and corrected for its size, with r²SCAN's changes of energy in a larger supercell of 160 atoms at four k-points", "program": "Our DFT code, after the semilocal runs in VASP 6.6.1, with our own scripts for the search, the relaxations and the size correction", "known_error": "As it's run here, against 9 measured levels of interstitials (all in Si or Ge), this method was 0.13 eV off on average, or 12% of the gap (28% at worst), where guessing mid-gap is 26% off. Any that it didn't find in the gap (2) count as at its edge. That missed our pass mark, since it lacked over a fifth of the levels. It gave no value for 1 more. For impurities of all sorts it missed our pass mark in Ge, since it lacked over a fifth of the levels and it often mistook the change from one guest to another: 30 levels were 24% of the gap off on average, and mostly too high. The tests of the method as it's run here weren't blind: the calculation, and our rules for which values count, were refined after results on those cases had been seen, though nothing was fitted to them."}, "values": {"host_band_gap_eV": 0.74, "stable_charges": [2, 1, 0], "further_charges_may_be_stable": true, "transition_levels": [{"charges": "+2/+1", "above_valence_band_eV": 0.26, "below_conduction_band_eV": 0.48}, {"charges": "+1/0", "above_valence_band_eV": 0.31, "below_conduction_band_eV": 0.43, "doubt": "One of its states may have a widely spread carrier, so it is less sure"}]}}, "DD-RSH-CAM": {"method": {"name": "DD-RSH-CAM supercell at one k-point, with the atoms relaxed from where r²SCAN left them after a search in PBEsol, and also from where the other hybrid did, and corrected for its size, with r²SCAN's changes of energy in a larger supercell of 160 atoms at four k-points", "program": "Our DFT code, after the semilocal runs in VASP 6.6.1, with our own scripts for the search, the relaxations and the size correction", "known_error": "As it's run here, against 9 measured levels of interstitials (all in Si or Ge), this method was 0.23 eV off on average, or 20% of the gap (54% at worst), and mostly too high, where guessing mid-gap is 26% off. Any that it didn't find in the gap (2) count as at its edge. That missed our pass mark, since it lacked over a fifth of the levels. It gave no value for 1 more. For impurities of all sorts it missed our pass mark in Ge, since it lacked over a fifth of the levels and it often mistook the change from one guest to another: 30 levels were 23% of the gap off on average, and mostly too high. The tests of the method as it's run here weren't blind: the calculation, and our rules for which values count, were refined after results on those cases had been seen, though nothing was fitted to them."}, "values": {"host_band_gap_eV": 0.47, "stable_charges": [2, 1, 0], "further_charges_may_be_stable": true, "transition_levels": [{"charges": "+2/+1", "above_valence_band_eV": 0.12, "below_conduction_band_eV": 0.35}, {"charges": "+1/0", "above_valence_band_eV": 0.18, "below_conduction_band_eV": 0.29, "doubt": "One of its states may have a widely spread carrier, so it is less sure"}]}}}, "agreement": "The functionals r²SCAN, HSE06 and DD-RSH-CAM agree that this defect can turn positive (a donor level), and that it is stable at a charge of +2, +1 and 0. A level counts here however deep it is, and needn't dope the crystal. Further charges may be stable in each. Of the levels that can be compared, (+1/0) differs most: r²SCAN, HSE06 and DD-RSH-CAM put it 80%, 42% and 38% of the way up their gaps, and differ by 42% of the gap. These results aren't independent: the hybrids start from r²SCAN's structures and spins, or from each other's, and try no other charge, and r²SCAN takes HSE06's band edges. At a charge of 0 their spins differ, with a net moment of 2 μB in r²SCAN, 0 μB in HSE06 and 2 μB in DD-RSH-CAM.", "formation_energy_from_the_elements_in_mid_gap": {"about": "The guest comes from its element at 0 K, and any atom that it replaces returns to its own, so no compound limits their chemical potentials. The Fermi level is in the middle of HSE06's gap, and each method has its own lowest charge there. The elements have r²SCAN's structures and magnetic orders in each method, but for weak moments and moves worth under 0.05 eV, and any change that r²SCAN found in a larger supercell is added in each. Unless it's noted otherwise, the r²SCAN and rev-vdW-DF2 values are VASP's, shifted by our DFT code's difference from it on single points in r²SCAN. The HSE06 value comes from the same code and supercells as its levels, with no dispersion forces. The rev-vdW-DF2 value comes from single points in VASP on r²SCAN's structures and spins, at each charge within 0.5 eV of the lowest in r²SCAN. HSE06's and rev-vdW-DF2's formation energies haven't been checked against measurements. The charge in mid-gap is +2 in r²SCAN, 0 in HSE06, +2 in rev-vdW-DF2. The shift of VASP's values is 0.26 eV downwards.", "r²SCAN": {"program": "VASP, shifted towards our DFT code", "charge": 2, "energy_eV": 12.6}, "HSE06": {"program": "our DFT code", "charge": 0, "energy_eV": 12.98, "by_charge_with_fermi_level_at_valence_band_top_eV": {"+2": 12.41, "+1": 12.67, "0": 12.98}}, "rev-vdW-DF2": {"program": "VASP, shifted towards our DFT code", "charge": 2, "energy_eV": 12.15}, "agreement": {"on_the_sign": "they agree", "spread_eV": 0.83, "spread_as_percent_of_the_mean_size": 7}}, "explaining_quantities": {"about": "These are for the first supercell, and the charges that came out stable, except those whose energy is only an estimate. Each functional relaxes from the last one's structure, and stops once it's predicted to gain under 8 meV more (16 in r²SCAN, after its first step), so distances may be a few hundredths of an Å off its own minimum, or still the last one's. One k-point can split bonds that should be equal, by as much as 6% for a soft centre in a narrow gap, and so a splitting of that size doesn't show a real distortion. A guest's move off its site may be false too. Orbitals are Kohn–Sham ones at the supercell's one k-point, which misses the band edges, and count from that functional's own valence-band top with no correction for the cell's charge, so they aren't transition levels. The nearest atoms needn't all be bonded.", "host_band_edges_on_r²SCAN's_structure_with_the_mean_potentials_aligned": {"r²SCAN": {"valence_band_top_eV": 0.0, "conduction_band_bottom_eV": 0.29}, "HSE06": {"valence_band_top_eV": -0.31, "conduction_band_bottom_eV": 0.43}}, "host_static_permittivity_in_r²SCAN_principal_values": [49.6, 49.6, 49.6], "r²SCAN": {"moments_and_shares": "within VASP's atomic spheres", "by_charge": {"+2": {"nearest_atoms_Å": {"Ru": [2.19, 2.21, 2.73], "Si": [2.26, 2.58]}, "largest_move_of_a_host_atom_Å": 1.38, "the_cell's_moment_μB": 0, "highest_filled_orbital": {"eV": -0.03, "percent_on_the_guest": 0}, "lowest_empty_orbital": {"eV": 0.2, "percent_on_the_guest": 0}}, "+1": {"nearest_atoms_Å": {"Ru": [2.2, 2.2, 2.73], "Si": [2.27, 2.59]}, "largest_move_of_a_host_atom_Å": 1.39, "the_cell's_moment_μB": 1, "moment_on_the_guest_μB": 0.0, "highest_filled_orbital": {"eV": 0.05, "percent_on_the_guest": 0}, "lowest_empty_orbital": {"eV": 0.25, "percent_on_the_guest": 0}}, "0": {"is_settled": false, "nearest_atoms_Å": {"Ru": [2.18, 2.2], "Si": [2.26, 2.58]}, "largest_move_of_a_host_atom_Å": 1.35, "the_cell's_moment_μB": 2, "moment_on_the_guest_μB": 0.0, "highest_filled_orbital": {"eV": 0.15, "percent_on_the_guest": 0}, "lowest_empty_orbital": {"eV": 0.28, "percent_on_the_guest": 0}}}}, "HSE06": {"moments_and_shares": "Hirshfeld's and Voronoi's, in our DFT code", "by_charge": {"+2": {"nearest_atoms_Å": {"Ru": [2.15, 2.17], "Si": [2.28, 2.56]}, "largest_move_of_a_host_atom_Å": 1.36, "the_cell's_moment_μB": 0, "highest_filled_orbital": {"eV": -0.1, "percent_on_the_guest": 1}, "lowest_empty_orbital": {"eV": 0.65, "percent_on_the_guest": 1}}, "+1": {"nearest_atoms_Å": {"Ru": [2.16, 2.17], "Si": [2.29, 2.58]}, "largest_move_of_a_host_atom_Å": 1.36, "the_cell's_moment_μB": 1, "moment_on_the_guest_μB": 0.01, "highest_filled_orbital": {"eV": -0.07, "percent_on_the_guest": 1}, "lowest_empty_orbital": {"eV": 0.69, "percent_on_the_guest": 0}}, "0": {"nearest_atoms_Å": {"Ru": [2.16, 2.16], "Si": [2.28, 2.56]}, "largest_move_of_a_host_atom_Å": 1.32, "the_cell's_moment_μB": 0, "highest_filled_orbital": {"eV": 0.02, "percent_on_the_guest": 1}, "lowest_empty_orbital": {"eV": 0.72, "percent_on_the_guest": 0}}, "-1": {"is_settled": false, "nearest_atoms_Å": {"Ru": [2.16, 2.17], "Si": [2.28, 2.57]}, "largest_move_of_a_host_atom_Å": 1.32, "the_cell's_moment_μB": 1, "moment_on_the_guest_μB": 0.0, "highest_filled_orbital": {"eV": 0.11, "percent_on_the_guest": 1}, "lowest_empty_orbital": {"eV": 0.77, "percent_on_the_guest": 0}}, "-2": {"is_settled": false, "nearest_atoms_Å": {"Ru": [2.17, 2.18], "Si": [2.29, 2.58]}, "largest_move_of_a_host_atom_Å": 1.34, "the_cell's_moment_μB": 0, "highest_filled_orbital": {"eV": 0.25, "percent_on_the_guest": 0}, "lowest_empty_orbital": {"eV": 0.8, "percent_on_the_guest": 0}}}}, "DD-RSH-CAM": {"moments_and_shares": "Hirshfeld's and Voronoi's, in our DFT code", "by_charge": {"+2": {"nearest_atoms_Å": {"Ru": [2.16, 2.18], "Si": [2.27, 2.57]}, "largest_move_of_a_host_atom_Å": 1.37, "the_cell's_moment_μB": 0, "highest_filled_orbital": {"eV": -0.07, "percent_on_the_guest": 1}, "lowest_empty_orbital": {"eV": 0.36, "percent_on_the_guest": 1}}, "+1": {"nearest_atoms_Å": {"Ru": [2.17, 2.18], "Si": [2.28, 2.58]}, "largest_move_of_a_host_atom_Å": 1.37, "the_cell's_moment_μB": 1, "moment_on_the_guest_μB": 0.01, "highest_filled_orbital": {"eV": -0.05, "percent_on_the_guest": 1}, "lowest_empty_orbital": {"eV": 0.42, "percent_on_the_guest": 0}}, "0": {"nearest_atoms_Å": {"Ru": [2.15, 2.18], "Si": [2.27, 2.57]}, "largest_move_of_a_host_atom_Å": 1.34, "the_cell's_moment_μB": 2, "moment_on_the_guest_μB": 0.01, "highest_filled_orbital": {"eV": 0.07, "percent_on_the_guest": 0}, "lowest_empty_orbital": {"eV": 0.45, "percent_on_the_guest": 1}}, "-1": {"is_settled": false, "nearest_atoms_Å": {"Ru": [2.17, 2.18], "Si": [2.28, 2.58]}, "largest_move_of_a_host_atom_Å": 1.33, "the_cell's_moment_μB": 1, "moment_on_the_guest_μB": 0.0, "highest_filled_orbital": {"eV": 0.08, "percent_on_the_guest": 1}, "lowest_empty_orbital": {"eV": 0.5, "percent_on_the_guest": 0}}, "-2": {"is_settled": false, "nearest_atoms_Å": {"Ru": [2.17, 2.19], "Si": [2.28, 2.58]}, "largest_move_of_a_host_atom_Å": 1.34, "the_cell's_moment_μB": 0, "highest_filled_orbital": {"eV": 0.17, "percent_on_the_guest": 0}, "lowest_empty_orbital": {"eV": 0.51, "percent_on_the_guest": 0}}}}}, "structure": {"host": {"relaxed_in": "r²SCAN", "relaxed_by": "our DFT code", "cell": {"a": 4.705}, "sites": [["Ru", "4a", 0.1206, 0.1206, 0.1206], ["Si", "4a", 0.4124, 0.4124, 0.4124]], "starting_structure": "a calculated one from the Materials Project"}, "defect_in_r²SCAN": {"supercell_vectors_Å": [[0.0, -4.705, -9.41], [-9.41, 0.0, 4.705], [-4.705, 9.41, 0.0]], "the_16_nearest_atoms_from_the_guest_by_charge_Å": {"+2": [["Ru", 1.87, -0.9, -0.71], ["Ru", 0.44, 0.44, 2.12], ["Si", -1.33, 0.46, -1.77], ["Si", 0.45, -2.4, 0.83], ["Ru", -2.02, 1.65, 0.79], ["Ru", -0.7, -2.05, -1.79], ["Si", 0.26, 2.65, 0.93], ["Si", -2.13, -0.67, 1.72], ["Si", 1.88, 1.7, -1.56], ["Ru", 0.59, 0.34, -3.01], ["Ru", -3.03, -0.76, -0.55], ["Si", 2.61, -0.68, 1.7], ["Ru", -0.69, 2.69, -1.66], ["Ru", 2.79, 1.51, 0.71], ["Ru", -1.84, -3.12, 0.64], ["Ru", -0.63, -2.06, 3.0]], "+1": [["Ru", 1.83, -0.96, -0.74], ["Ru", 0.47, 0.37, 2.12], ["Si", -1.36, 0.4, -1.77], ["Si", 0.43, -2.42, 0.83], ["Ru", -2.07, 1.61, 0.76], ["Si", 0.24, 2.6, 0.96], ["Si", -2.13, -0.7, 1.72], ["Ru", -0.72, -2.08, -1.8], ["Si", 1.87, 1.65, -1.57], ["Ru", 0.57, 0.29, -3.01], ["Si", 2.6, -0.74, 1.69], ["Ru", -3.05, -0.82, -0.55], ["Ru", -0.71, 2.64, -1.67], ["Ru", 2.78, 1.45, 0.69], ["Ru", -1.86, -3.17, 0.64], ["Ru", -0.65, -2.11, 3.0]], "0, not settled": [["Ru", -0.73, -1.84, 0.92], ["Ru", 2.09, -0.49, -0.46], ["Si", -1.79, 1.31, -0.43], ["Si", 0.75, -0.45, 2.43], ["Ru", 0.74, 2.05, -1.65], ["Si", 1.66, 2.13, 0.68], ["Si", 0.91, -0.25, -2.66], ["Ru", -1.84, 0.67, 2.06], ["Si", -1.59, -1.91, -1.68], ["Ru", -3.03, -0.6, -0.35], ["Si", 1.66, -2.62, 0.66], ["Ru", -0.6, 3.05, 0.81], ["Ru", -1.7, 0.68, -2.67], ["Ru", 0.66, -2.81, -1.53], ["Ru", 2.92, 0.58, 2.04], ["Ru", 0.63, 1.85, 3.16]]}}}, "notes": {"on all the methods": ["Charges from +2 to −2 were calculated, in a supercell of 72 atoms whose images lie 10.5 Å apart. There, at one mean-value k-point, away from Γ, VASP relaxed 154 defect structures with PBEsol, and then, with r²SCAN, the best at each charge that the defect held. A relaxation stops, often at its first step in the second functional, once it is predicted to gain under 4 meV more in the first or 8 meV in the second (16 after its first step), and that gain is counted. One that runs out of steps may have up to 50 meV left. The size correction (after Kumagai and Oba) uses a static permittivity of 50. Across a direct gap of only 0.43 eV that permittivity may be too large, and so the correction too small. Of the structures in PBEsol, 120 began from random places, at charges of +2, +1, 0, −1 and −2, and 71 of these came to no usable end. An earlier best structure at each such charge was also relaxed further in PBEsol, towards a tolerance of 0.2 meV. Where PBEsol left other forms near the best there, the lowest few were relaxed in r²SCAN too. That stage, with its finds carried to nearby charges, lowered the first supercell's own state by 0.14 eV at +2 and 0.16 eV at +1.", "Only its likeliest places and some random ones were calculated, so a lower one may have been missed.", "A guest that takes a host atom's site, and leaves that atom between the others, can count as this defect too, but the search often misses such forms. The values aren't compared with those of the two as separate defects, which may cost less.", "Only the nearest neighbours are listed, so longer bonds may be left out.", "Every value leaves out spin–orbit coupling, which in r²SCAN narrows the host's gap by 0.07 eV (25%).", "The host was relaxed with its symmetry kept. On a coarser k-mesh that both codes took, VASP's gap with the supercell's PAW files differs from our DFT code's in HSE06 by −0.002 eV (−0.3%), and in DD-RSH-CAM by −0.002 eV (−0.4%).", "DD-RSH-CAM's share of exact exchange comes from the electronic permittivity in r²SCAN, and wasn't made self-consistent. Fitted to the screening in the random-phase approximation on r²SCAN's bands, its inverse range is 1.54 Å⁻¹.", "The search can still miss a lower structure. In 91 settled defects of a random sample, twelve further random starting structures at each charge that they held lowered the least energy at some Fermi level by over 0.1 eV in 11, in r²SCAN's first supercell. The median of those falls was 0.4 eV (17% of the gap), and the largest 1.9 eV. Counting unstable charges too, 27 of 424 states fell by over 0.1 eV. This record's search had one more round than was tested there, and how often that still misses a structure wasn't measured.", "At a charge of +2 and +1, the search's last stage replaced its earlier state, for a gain of under 0.5 eV. That earlier state could still be the lower in a larger supercell or a hybrid.", "To scale any error here, 0.1 eV is 13% of this crystal's gap in HSE06. The tests and other runs of ours that the methods' notes cite mostly used earlier builds of the programs."], "on r²SCAN": ["Where this defect is positive, the Ar atom itself probably stays neutral, and the carriers lie mostly on the host's atoms, so those levels aren't Ar's own. It wasn't tested whether the same distortion would hold them without the Ar, and no barrier to it was calculated.", "Aligned by the mean electrostatic potential, HSE06's valence-band top lies 0.31 eV below r²SCAN's, and its conduction-band bottom 0.14 eV above r²SCAN's, whose gap is 0.29 eV with the supercell's settings. Unless it is said below, a deep level stays put while those edges move, so its depth changes by that edge's shift.", "With r²SCAN, VASP also relaxed the states that are stable or nearly so in a larger supercell, of 160 atoms whose images lie 14.1 Å apart, and corrected them likewise. That changed their energies by −0.02 eV at +2, +0.04 eV at +1, −0.16 eV at 0, −0.15 eV at −1 and −0.14 eV at −2. In that cell they and the perfect crystal were last relaxed with four k-points in place of one, which by itself changed their energies by up to 0.01 eV, except that a state with a trapped or a widely spread carrier kept one, and takes that change from a state without it. The results include those changes, while the structures and the relaxation that follows a capture are the first cell's. Any other charge takes the change of the nearest one that was repeated. Counting from the valence-band top, the first cell alone gave (+2/+1) at 0.36 eV; (+1/0) not settled. A still larger cell might move (+1/0) by up to as much again, either way.", "At a charge of 0 the electron has a wide orbital made of the band's own states, so that electron's energy is counted from the conduction-band bottom, and moves with it from r²SCAN to HSE06.", "At a charge of 0, with two unpaired electrons and 53% of the atoms' spin on seven Ru, it has 2 Ru at 2.19 Å and 2 Si at 2.26 to 2.58 Å, and one Si atom has moved 1.4 Å away from it. At a charge of +1, with one unpaired electron and 54% of the atoms' spin on three Ru, it has 2 Ru at 2.20 Å and 2 Si at 2.27 to 2.59 Å, and one Si atom has moved 1.4 Å away from it. At a charge of +2, it has 2 Ru at 2.20 Å and 2 Si at 2.26 to 2.58 Å, and one Si atom has moved 1.4 Å away from it.", "At a charge of +1 the defect can capture a hole from the valence-band top, which frees 0.42 eV. The atoms then move, by 1.2 amu^½ Å in mass-weighted distance. Any error in HSE06's gap passes into these energies. With the atoms held, the captured hole's level lies near its band as the supercell's own run has that, which needn't be at the edge from which these energies count. So it may be mixed with that band's states, which would weaken the forces, and the relaxation energy, the phonons' energy, the Huang–Rhys factor, the barrier and any emission aren't settled. In our tests of an earlier version of this method in GaN, emission peaks were 0.15 to 0.9 eV too low, or 4 to 26% of its gap.", "The spin isn't settled, since in the first supercell, with no unpaired electrons the charge of 0 lies only about 0.15 eV higher than with two. ", "These further numbers aren't settled. A state at a charge of −1 isn't counted, since a carrier is too loosely held for this method to be trusted on its energy. If it is counted, then by r²SCAN's own states, at +2, +1, 0, −1 and −2, (0/−1) lies 0.04 eV below the conduction-band bottom. A carrier in a wide orbital is counted from its band edge there, and moves with it from r²SCAN to HSE06. The energy of so spread an electron depends on the cell. At its one k-point, the perfect crystal's lowest empty level lies 0.01 eV above the conduction-band bottom.", "With the Fermi level at the valence-band top, the formation energy is 14.49 eV at a charge of −2. By these runs that charge is never stable, and in a larger cell the defect may not keep it.", "The level (+1/0) is probably shallow, since nearly all of its depth is the correction for the cell's size. The charge +1 is stable by only 0.08 eV, which is within this method's error, so it may not be stable at all.", "The chemical potentials rest on energies at 0 K in r²SCAN, by our DFT code, of the elements, the host and any competing phases, each relaxed within its symmetry and searched for lower magnetic states in small cells. Those phases were picked from lists of known and predicted crystals by earlier calculations and learned potentials' estimates, so one may have been missed. Unmeasured cells that seem to be only the host with a little of the guest weren't counted."], "on HSE06": ["Where this defect is positive or negative, the Ar atom itself probably stays neutral, and the carriers lie mostly on the host's atoms, so those levels aren't Ar's own. It wasn't tested whether the same distortion would hold them without the Ar, and no barrier to it was calculated.", "Our DFT code then relaxed the perfect cell and six of the defect's structures in HSE06, on the same lattice. The perfect cell's atoms moved by up to 0.02 Å, which gained 0.09 eV, and the defect's structures were given the same moves beforehand. The valence-band top and the gap of 0.74 eV are HSE06's by our DFT code for the crystal's own cell, whose atoms were relaxed likewise, but on a k-mesh and with its symmetry kept. That hardly changed the gap.", "A carrier that is widely spread in r²SCAN isn't shown to be localised in the hybrid. In so small a cell such a hole's exchange with itself and the size correction tend to make its level too deep, and it may really be shallow. Such an electron's level is less sure.", "A charge of −1 or −2 isn't counted, since its last carriers may belong to the host, and stay near the defect only in so small a cell. But it may be a real state of the defect.", "At each structure's end our DFT code searched for a lower electronic state, with the net spin free. The atoms were held in that search, so it can miss a state that is lower only once they have moved. For the states that count it found none more than 0.03 eV lower.", "With r²SCAN, VASP also relaxed the states that are stable or nearly so in a larger supercell, of 160 atoms whose images lie 14.1 Å apart, and corrected them likewise. That changed their energies by −0.02 eV at +2, +0.04 eV at +1, −0.16 eV at 0, −0.15 eV at −1 and −0.14 eV at −2. In that cell they and the perfect crystal were last relaxed with four k-points in place of one, which by itself changed their energies by up to 0.01 eV, except that a state with a trapped or a widely spread carrier kept one, and takes that change from a state without it. HSE06 wasn't run in that cell, and its energies at those charges are given the same changes. A still larger cell might move a level by up to as much again, either way. Any other charge takes the change of the nearest one that was repeated.", "As the Fermi level rises through the gap, the defect's charge seems to go from +2 to +1, then 0, then −1, then −2. (+2/+1) lies 0.26 eV above the valence-band top and 0.48 eV below the conduction-band bottom. (+1/0) lies 0.31 eV above the valence-band top and 0.43 eV below the conduction-band bottom. (0/−1) isn't settled, and came out 0.48 eV above the valence-band top and 0.26 eV below the conduction-band bottom. (−1/−2) isn't settled, and came out 0.64 eV above the valence-band top and 0.10 eV below the conduction-band bottom.", "Counting from the valence-band top, the study from r²SCAN's energies, in the same gap, has (+2/+1) at 0.42 eV; (+1/0) at 0.59 eV.", "At a charge of 0, it has 2 Ru at 2.16 Å and 2 Si at 2.28 to 2.56 Å, and one Si atom has moved 1.3 Å away from it. At a charge of +1, with one unpaired electron and 69% of the atoms' spin on three Ru, it has 2 Ru at 2.17 Å and 2 Si at 2.29 to 2.58 Å, and one Si atom has moved 1.4 Å away from it. At a charge of −1, with one unpaired electron and 61% of the atoms' spin on three Ru, it has 2 Ru at 2.16 Å and 2 Si at 2.28 to 2.57 Å, and one Si atom has moved 1.3 Å away from it. At a charge of +2, it has 2 Ru at 2.16 Å and 2 Si at 2.28 to 2.56 Å, and one Si atom has moved 1.4 Å away from it. At a charge of −2, it has 2 Ru at 2.17 Å and 2 Si at 2.29 to 2.58 Å, and one Si atom has moved 1.3 Å away from it.", "The defect's own relaxation in HSE06 gained 0.08 eV at +2, 0.06 eV at +1, 0.11 eV at 0, 0.10 eV at −1 and 0.12 eV at −2.", "The following capture's numbers are only for information, and aren't settled, since a carrier has a wide orbital, which so small a cell confines. At a charge of +1 the defect can capture an electron from the conduction-band bottom, which frees 0.43 eV. The atoms then move, by 1.8 amu^½ Å in mass-weighted distance, and give 0.15 eV to phonons, so the emission peaks at 0.28 eV. By the forces that set off that motion, the phonons' mean energy is 29 meV, and so the Huang–Rhys factor is 5.1. That makes the band 0.15 eV wide at half its height in the cold, and 0.22 eV at 300 K. The two states' parabolas cross 0.14 eV up, which is the classical barrier to capture without light. Any error in HSE06's gap passes into these energies. The two charges' structures weren't found in matching places and orientations, and copies that are alike in the crystal can differ in energy in this supercell at its one k-point. So the final state was relaxed again from its copy nearest the initial structure, and ended 0.16 eV lower. The forces lead towards that copy, so the relaxation and distance above are to it.", "That near the valence-band top, and at so high a charge, (+2/+1) may not lie in the gap at all, given the error of the correction for the cell's size. That near the conduction-band bottom, and at so high a charge, (−1/−2) may not lie in the gap at all, given the error of the correction for the cell's size.", "The charge +1 is stable by only 0.02 eV, which is within this method's error, so it may not be stable at all."], "on DD-RSH-CAM": ["Where this defect is positive or negative, the Ar atom itself probably stays neutral, and the carriers lie mostly on the host's atoms, so those levels aren't Ar's own. It wasn't tested whether the same distortion would hold them without the Ar, and no barrier to it was calculated.", "Our DFT code then relaxed the perfect cell and seven of the defect's structures in DD-RSH-CAM, on the same lattice. The perfect cell's atoms moved by up to 0.01 Å, which gained 0.03 eV, and the defect's structures were given the same moves beforehand. The valence-band top and the gap of 0.47 eV are DD-RSH-CAM's by our DFT code for the crystal's own cell, whose atoms were relaxed likewise, but on a k-mesh and with its symmetry kept. That hardly changed the gap. DD-RSH-CAM's share of exact exchange falls from 100% at short range to 3% at long range, which is the inverse of the crystal's electronic permittivity, and is half way between at 0.3 Å. Where a band edge is made of d levels whose shell isn't full, DD-RSH-CAM's gap can be far too wide: by 1 to 3 eV in the monoxides from MnO to NiO (Liu et al., 2020, J. Phys.: Condens. Matter 32, 015502). In our tests it is 0.7 eV too wide in TiO₂, whose shell is empty, and in LiCoO₂, whose cobalt has no moment, it is 6.5 eV where HSE06 gives 4.2.", "A carrier that is widely spread in r²SCAN isn't shown to be localised in the hybrid. In so small a cell such a hole's exchange with itself and the size correction tend to make its level too deep, and it may really be shallow. Such an electron's level is less sure.", "A charge of −1 or −2 isn't counted, since its last carriers may belong to the host, and stay near the defect only in so small a cell. But it may be a real state of the defect.", "At each structure's end our DFT code searched for a lower electronic state, with the net spin free. The atoms were held in that search, so it can miss a state that is lower only once they have moved. For the states that count it found none more than 0.03 eV lower.", "At a charge of 0 the defect was also relaxed from the structure and spin that it has in HSE06, which gave no clearly lower state that it holds tightly.", "With r²SCAN, VASP also relaxed the states that are stable or nearly so in a larger supercell, of 160 atoms whose images lie 14.1 Å apart, and corrected them likewise. That changed their energies by −0.02 eV at +2, +0.04 eV at +1, −0.16 eV at 0, −0.15 eV at −1 and −0.14 eV at −2. In that cell they and the perfect crystal were last relaxed with four k-points in place of one, which by itself changed their energies by up to 0.01 eV, except that a state with a trapped or a widely spread carrier kept one, and takes that change from a state without it. DD-RSH-CAM wasn't run in that cell, and its energies at those charges are given the same changes. A still larger cell might move a level by up to as much again, either way. Any other charge takes the change of the nearest one that was repeated.", "As the Fermi level rises through the gap, the defect's charge seems to go from +2 to +1, then 0, then −1, then −2. (+2/+1) lies 0.12 eV above the valence-band top and 0.35 eV below the conduction-band bottom. (+1/0) lies 0.18 eV above the valence-band top and 0.29 eV below the conduction-band bottom. (0/−1) isn't settled, and came out 0.28 eV above the valence-band top and 0.19 eV below the conduction-band bottom. (−1/−2) isn't settled, and came out 0.43 eV above the valence-band top and 0.04 eV below the conduction-band bottom.", "Counting from the valence-band top, the study from r²SCAN's energies, in HSE06's gap of 0.7 eV, has (+2/+1) at 0.42 eV; (+1/0) at 0.59 eV. That puts (+2/+1) 0.32 eV and (+1/0) 0.15 eV below HSE06's conduction-band bottom.", "At a charge of 0, with two unpaired electrons and 67% of the atoms' spin on seven Ru, it has 2 Ru at 2.15 to 2.18 Å and 2 Si at 2.27 to 2.57 Å, and one Si atom has moved 1.3 Å away from it. At a charge of +1, with one unpaired electron and 65% of the atoms' spin on three Ru, it has 2 Ru at 2.17 Å and 2 Si at 2.28 to 2.58 Å, and one Si atom has moved 1.4 Å away from it. At a charge of −1, with one unpaired electron and 60% of the atoms' spin on four Ru, it has 2 Ru at 2.17 Å and 2 Si at 2.28 to 2.58 Å, and one Si atom has moved 1.3 Å away from it. At a charge of +2, it has 2 Ru at 2.17 Å and 2 Si at 2.27 to 2.57 Å, and one Si atom has moved 1.4 Å away from it. At a charge of −2, it has 2 Ru at 2.18 Å and 2 Si at 2.28 to 2.58 Å, and one Si atom has moved 1.3 Å away from it.", "The defect's own relaxation in DD-RSH-CAM gained 0.04 eV at +2, 0.04 eV at +1, 0.04 eV at 0, 0.06 eV at −1 and 0.06 eV at −2.", "The following capture's numbers are only for information, and aren't settled, since one of its two states isn't counted as stable. At a charge of −1 the defect can capture a hole from the valence-band top, which frees 0.28 eV. The atoms then move, by 1.5 amu^½ Å in mass-weighted distance, and give 0.11 eV to phonons, so the emission peaks at 0.17 eV. By the forces that set off that motion, the phonons' mean energy is 30 meV, and so the Huang–Rhys factor is 3.8. That makes the band 0.14 eV wide at half its height in the cold, and 0.19 eV at 300 K. The two states' parabolas cross 0.06 eV up, which is the classical barrier to capture without light. Any error in DD-RSH-CAM's gap passes into these energies.", "That near the valence-band top, and at so high a charge, (+2/+1) may not lie in the gap at all, given the error of the correction for the cell's size. That near the conduction-band bottom, and at so high a charge, (−1/−2) may not lie in the gap at all, given the error of the correction for the cell's size.", "The charge +1 is stable by only 0.03 eV, which is within this method's error, so it may not be stable at all."]}, "run_times": ["HSE06 single point, with a search for lower states, in our DFT code, 2 runs (72 to 73 atoms): 328 to 700 s each on 8 vCPUs (AMD EPYC, Intel Xeon).", "HSE06 relaxation, with a search for lower states, in our DFT code, 8 runs (72 to 73 atoms): 187 to 6,601 s each on 8 vCPUs (AMD EPYC, Intel Xeon).", "HSE06 band edges of the host in our DFT code (8 atoms): 9 s on 16 vCPUs (AMD EPYC).", "HSE06 relaxation of the host's own cell in our DFT code (8 atoms): 15 s on 8 vCPUs (AMD EPYC).", "HSE06 band edges of the host in our DFT code (8 atoms): 16 s on 8 vCPUs (Intel Xeon).", "DD-RSH-CAM single point, with a search for lower states, in our DFT code, 2 runs (72 to 73 atoms): 441 to 917 s each on 8 vCPUs (AMD EPYC, Intel Xeon).", "DD-RSH-CAM relaxation, with a search for lower states, in our DFT code, 8 runs (72 to 73 atoms): 166 to 4,877 s each on 8 vCPUs (AMD EPYC, Intel Xeon).", "DD-RSH-CAM band edges of the host in our DFT code (8 atoms): 11 s on 16 vCPUs (AMD EPYC).", "DD-RSH-CAM relaxation of the host's own cell in our DFT code (8 atoms): 20 s on 8 vCPUs (AMD EPYC).", "DD-RSH-CAM band edges of the host in our DFT code (8 atoms): 23 s on 8 vCPUs (AMD EPYC).", "HSE06 single point of a reference in our DFT code (1 atoms): 5 s on 8 vCPUs (AMD EPYC).", "r²SCAN single point, with a search for lower states, in our DFT code, 4 runs (72 to 73 atoms): 119 to 452 s each on 8 vCPUs (AMD EPYC, Intel Xeon).", "r²SCAN single point of a reference in our DFT code (1 atoms): 17 s on 8 vCPUs (Intel Xeon)."]}